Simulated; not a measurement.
{"formula": "Gd3YV4O16", "space_group": "C222", "property": "band gap", "method": {"name": "HSE06, without phonons or spin–orbit coupling", "program": "dft", "known_error": "In our tests on 35 oxides of early transition metals to which it gave over 4 eV, HSE06's gap was always wider than the measured one, mostly an edge of absorption, by 1.0 eV on average."}, "notes": ["Whether the gap is direct is left open, since the calculated cell is nearly 2 copies of a smaller one, whose bands it folds together.", "HSE06 with spin–orbit coupling isn't set up here for magnets.", "The remaining notes are on the crystal's structure and ground state.", "r²SCAN can choose the wrong magnetic order, or give one to a crystal that really has none."], "caution": "The crystal's structure or ground state is in some doubt; see the notes after the results.", "structure": {"cell": {"a": 6.326, "b": 10.171, "c": 10.174}, "sites": [["Gd", "2a", 0, 0, 0], ["Gd", "4k", 0.25, 0.25, 0.2512], ["Y", "2c", 0.5, 0, 0.5], ["V", "2b", 0, 0.5, 0], ["V", "2d", 0, 0, 0.5], ["V", "4k", 0.25, 0.25, 0.7475], ["O", "8l", 0.0784, 0.1589, 0.8395], ["O", "8l", 0.0785, 0.3423, 0.6562], ["O", "8l", 0.1722, 0.4086, 0.0913], ["O", "8l", 0.1737, 0.0908, 0.4091]], "relaxed_in": "r²SCAN", "starting_structure": "a calculated one from the Materials Project"}, "values": {"band_gap_eV": 4.5, "gap_type": null, "least_direct_gap_eV": null, "band_gap_with_spin_orbit_eV": null}, "ground_state": {"method": "r²SCAN", "program": "dft", "energy_above_hull_meV_per_atom": 1, "band_gap_eV": 3.35, "magnetic_order": "ferrimagnetic", "kind_of_order_is_decided_in_this_method": false}, "notes_on_the_results": {"notes": ["The remaining notes are on the crystal's structure and ground state.", "The magnetic order is undecided, since the lowest states are too close to rank with confidence."]}, "run_times": {"this_property": ["HSE06 single point with band energies (24 atoms, 18 k-points, bands at 4 k-points, spin-polarised): 64 s on 16 vCPUs (AMD EPYC)."]}}